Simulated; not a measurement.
{"formula": "BAs", "space_group": "F-43m", "property": "the elastic constants, and the bulk, shear and Young's moduli", "method": {"name": "small strains, starting from the crystal as relaxed in vdW-DF-cx", "program": "VASP 6.6.1", "run_in": "vdW-DF-cx", "as_run": ["VASP strained the relaxed crystal, in vdW-DF-cx."], "in_general": "The cell is strained slightly along each independent direction, its atoms are relaxed, and the elastic constants are read from the stresses, in the ground state's own method and magnetic order. The moduli are Hill's means for a dense polycrystal at 0 K. They say how a perfect crystal gives at first, and nothing of when it yields or breaks. Our DFT code, VASP or ABINIT gives the forces and stresses, and our own scripts fit the constants to them. Outside our DFT code they also relax the atoms, and they correct VASP's stress for its cutoff."}, "notes": ["VASP strained the relaxed crystal, in vdW-DF-cx."], "structure": {"cell": {"a": 4.783}, "sites": [["B", "4a", 0, 0, 0], ["As", "4c", 0.25, 0.25, 0.25]], "relaxed_in": "vdW-DF-cx", "starting_structure": "a measured one from the Crystallography Open Database"}, "values": {"bulk_modulus_in_GPa": 136, "shear_modulus_in_GPa": 126, "Young's_modulus_in_GPa": 290}, "notes_on_the_results": {"notes": ["Elastic constants in GPa (atoms relaxed under strains of about 1%): C₁₁ = 271, C₁₂ = 68.8, C₄₄ = 147.", "A polycrystal, by Hill's mean: bulk modulus 136 GPa, shear modulus 126 GPa, Young's modulus 290 GPa, Poisson's ratio 0.15."]}, "run_times": {"this_calculation": ["The learned potential PET-OMat, finite-difference Hessian to precondition DFT's relaxation, 2 runs (2 atoms): 7 s each on 4 vCPUs (AMD EPYC).", "VASP, vdW-DF-cx relaxation in a fixed cell for the elastic constants, 2 runs (2 atoms, 9×9×9 k-mesh, 3 steps): 30 to 32 s each on 16 vCPUs (AMD EPYC).", "Together these used 17 vCPU-minutes."]}}